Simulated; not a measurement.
{"formula": "ZnGa2S4", "space_group": "R-3m", "property": "band gap", "method": {"name": "HSE06, without phonons or spin–orbit coupling, but for the values that name the coupling", "program": "dft", "known_error": "In our tests on 150 semiconductors to which it gave 1 to 4 eV, HSE06 missed the measured gap by 0.3 eV on average, and was up to about 1 eV too narrow in ionic ones."}, "notes": ["HSE06's band edges were sought on its k-mesh, at points where the ground state's bands lie at or near their edges, and where its own levels pointed to a narrower gap. So a place that symmetry doesn't fix is usually taken from those bands, and is only rough.", "Coordinates of k are in the reciprocal axes of the conventional cell."], "caution": "The crystal's structure or ground state is in some doubt; see the notes after the results.", "structure": {"cell": {"a": 3.662, "c": 36.415}, "sites": [["Zn", "3a", 0, 0, 0], ["Ga", "6c", 0, 0, 0.2378], ["S", "6c", 0, 0, 0.1231], ["S", "6c", 0, 0, 0.2979]], "relaxed_in": "r²SCAN+rVV10", "starting_structure": "a calculated one from the Alexandria database"}, "values": {"band_gap_eV": 2.15, "gap_type": "indirect", "valence_top_at": "near k = (0, 0.17, 1)", "conduction_bottom_at": "Γ", "least_direct_gap_eV": 2.3, "least_direct_gap_at": "Γ", "band_gap_with_spin_orbit_eV": 2.15}, "ground_state": {"method": "r²SCAN+rVV10", "program": "dft", "energy_above_hull_meV_per_atom": 83, "band_gap_eV": 1.55, "magnetic_order": "none"}, "notes_on_the_results": {"notes": ["Spin–orbit coupling doesn't change the gap in r²SCAN on this structure, and so is taken not to change HSE06's.", "The remaining notes are on the crystal's structure and ground state.", "The crystal lies 83 meV per atom above another structure of this formula, one from the Materials Project in space group I-4."]}, "run_times": {"this_property": ["HSE06 single point with band energies (7 atoms, 100 k-points, bands at 4 k-points): 14 s on 16 vCPUs (Intel Xeon).", "r²SCAN single point, 2 runs (7 atoms): 7 s (100 k-points) and 10 s (289 k-points) on 4 vCPUs (Intel Xeon).", "r²SCAN single point with band energies, 2 runs (7 atoms, 100 k-points): 6 s (bands at 14 k-points) and 10 s (bands at 60 k-points) on 4 vCPUs (Intel Xeon).", "r²SCAN+SOC single point with band energies (7 atoms, 100 k-points, with a search for the band edges over many further k-points): 14 s on 16 vCPUs (Intel Xeon).", "Together these used 9.7 vCPU-minutes.", "Of these, the runs added for a study of the band edges with spin–orbit coupling (methods run: r²SCAN, r²SCAN+SOC) used 5.9 vCPU-minutes.", "A calculation may also rest on runs that weren't added for it."]}}